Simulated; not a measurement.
{"formula": "Y2N", "space_group": "P-3m1", "property": "optical response and colour of a metal", "method": {"name": "r²SCAN+rVV10", "program": "dft", "known_error": "In our tests on 21 metals, its reflectance near 633 nm missed the measured one by 4 percentage points in the median, but by 19 to 28 in copper, TiN and AuAl₂, and in an earlier test by 38 in VN."}, "notes": ["The spectrum is that of independent particles, without local fields or spin–orbit coupling. The free electrons' damping isn't calculated, but taken as 0.1 eV. The transitions between bands are smeared by 0.1 eV, and their lifetimes, which would smooth peaks and dips, are left out.", "A reflectance is a flat surface's at normal incidence, and the colour is that of its mirror reflection in daylight. They and ε are means over polarisations. The film is free-standing and has that mean ε, and the sunlight is AM1.5G. The sphere is far smaller than the wavelength, and a value for a range is a mean over photon energy. The dip is the lowest clear local minimum from 390 to 750 nm, and its place is only rough.", "These are the figures of the magnetic order that is given, and can change much with that order. The plasma energy and colour can be far off if the moments are false. Local fields would change ε most for light polarised perpendicular to its layers.", "The lowest plasmon is taken as the first energy at which ε₁ rises through zero with an ε₂ under 2, or under 5 if that zero is sharp. The strongest peak of energy loss can lie far higher. Over 8 eV ε₁ often grazes zero, so the plasmon can be many eV wide, and another zero could have counted. Its energy hasn't been tested against measurement."], "caution": "The crystal's structure or ground state is in some doubt; see the notes after the results.", "values": {"unscreened_plasma_energy_of_free_electrons_eV": 2.5, "least_unscreened_plasma_energy_over_polarisations_eV": 2.15, "polarisation_of_plasmon_and_onset": "across c", "lowest_plasmon_eV": 12.43, "interband_onset_eV": null, "reflectance_percent": {"450 nm": 22, "550 nm": 23, "633 nm": 32, "650 nm": 39}, "permittivity_at_633_nm": {"ε1": 0.17, "ε2": 4.4}, "dip_in_reflectance": {"wavelength_nm": 570, "reflectance_percent": 22}, "interband_ε2": {"0.5 eV": 19, "0.75 eV": 20, "1 eV": 16, "1.25 eV": 14, "1.5 eV": 12, "2 eV": 4.3, "3 eV": 4.4, "5 eV": 5.7}, "colour_CIELAB": {"L*": 56, "a*": 3, "b*": 2, "C*": 4}, "sunlight_absorbed_by_an_opaque_piece_percent": 60, "daylight_through_a_10_nm_film_percent": 61, "width_of_hyperbolic_range_eV": 0.0, "absorption_of_a_small_sphere_in_water_um2_per_um3": {"400 to 700 nm": 23, "700 to 1350 nm": 11}, "mean_interband_ε2_from_800_to_2500_nm": 16}, "structure": {"cell": {"a": 3.508, "c": 5.889}, "sites": [["Y", "2d", "1/3", "2/3", 0.2257], ["N", "1a", 0, 0, 0]], "relaxed_in": "r²SCAN+rVV10", "starting_structure": "a calculated one from the Alexandria database"}, "ground_state": {"method": "r²SCAN+rVV10", "program": "dft", "energy_above_hull_meV_per_atom": 65, "magnetic_order": "antiferromagnetic"}, "notes_on_the_results": {"notes": ["The free electrons' plasma energy is 2.50 eV (2.7 across c and 2.2 along c). The plasmon is given for light polarised across c, where the crystal conducts best. That polarisation's ε₁ first rises through zero at 0.78 eV, but with an ε₂ of 19 that is too damped to count as a plasmon. The lowest zero that is sharp, or has little loss, is the plasmon at 12.43 eV.", "Up to 8 eV, the mean ε₂ of the transitions between bands has local peaks of 5.8 at 2.4 eV and 6.5 at 4.7 eV. For light polarised across c, the ε₂ of the transitions between bands is already over 1 at 0.3 eV, the lowest energy that is looked at, so no onset is given. A clear window, in which it stays under 1 just above the plasmon, is looked for only where the plasmon lies under 5 eV.", "At 633 nm, by axis, ε is −0.94 + 3.2i across c and 2.4 + 6.7i along c. Depending on the polarisation, it reflects 33% across c and 30% along c, a contrast of 3 points.", "Between 0.5 and 5 eV, a small sphere of it in water absorbs with its most prominent peak at 1.88 eV, where its cross-section for each volume is 40 μm² per μm³ and ε is −2.6 + 3.8i for the polarisation that absorbs most. The sphere's plasmon needs ε₁ near −3.5 and a small ε₂.", "From 1.22 eV to 2.01 eV, ε₁ is negative for one polarisation and positive for another, and that is the widest of several such stretches. But to count as hyperbolic it has to be larger in size than ε₂ in both, and no such range is 0.05 eV wide. Within that stretch it comes nearest at 1.62 eV, where ε is −5.5 + 11i across c and 5.2 + 10i along c.", "The remaining notes are on the crystal's structure and ground state.", "Only some starts reach its moments, and DFT often gives such a metal moments that the real one lacks, so this one's may not be real."]}, "run_times": {"this_property": ["r²SCAN+rVV10 single point with independent-particle optics (6 atoms, 960 k-points, 85 bands, k·p interpolation between the k-points, spin-polarised): 31 s on 16 vCPUs (AMD EPYC)."]}}